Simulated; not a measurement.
{"formula": "RbKCl6", "space_group": "P2/m", "property": "relaxed structure and formation energy", "method": {"name": "r²SCAN+rVV10", "program": "dft"}, "notes": ["The hull is built from a list of measured and predicted phases of these elements, in the same method. Most of those were relaxed by a learned potential and then loosely by DFT, which in a few left the potential's cell as it was.", "A label such as Cl1 counts that element's sites, in the structure's order.", "The formation energy is relative to bcc Rb, bcc K and Cl₂ molecules.", "DFT overbinds the Cl₃⁻ ion. In our test of the free ion, Cl⁻ and Cl₂ bind by 1.07 eV in CCSD(T), but by 1.50 in r²SCAN and 1.29 in HSE06. So a crystal that holds it can seem more stable than it is, by about that difference for each ion. In our tests on three salts of Br₃⁻ and I₃⁻, which are measured from the solid halogens, r²SCAN and HSE06 differed by under 0.1 eV, against 0.6 to 0.7 for those of F₃⁻.", "The gap of a halide in r²SCAN+rVV10 is typically 25 to 35% too narrow, by our tests."], "structure": {"cell": {"a": 4.98, "b": 5.805, "c": 7.657, "beta": 103.46}, "sites": [["Rb", "1a", 0, 0, 0], ["K", "1h", 0.5, 0.5, 0.5], ["Cl", "1c", 0, 0, 0.5], ["Cl", "1e", 0.5, 0.5, 0], ["Cl", "2m", 0.4182, 0, 0.7032], ["Cl", "2n", 0.0891, 0.5, 0.7876]], "relaxed_in": "r²SCAN+rVV10", "before_relaxation": {"source": "a calculated one from the Open Quantum Materials Database", "space_group": "P-1", "cell": {"a": 5.509, "b": 7.438, "c": 7.595, "alpha": 98.52, "beta": 104.29, "gamma": 109.31}, "sites": [["Rb", "1a", 0, 0, 0], ["K", "1g", 0, 0.5, 0.5], ["Cl", "1b", 0, 0, 0.5], ["Cl", "1c", 0, 0.5, 0], ["Cl", "2i", 0.3358, 0.7192, 0.9185], ["Cl", "2i", 0.3415, 0.2424, 0.4447]]}}, "values": {"formation_energy_eV_per_atom": -1.259, "energy_above_hull_meV_per_atom": 32, "cohesive_energy_eV_per_atom": 2.46, "band_gap_eV": 2.64, "gap_is_direct": false, "least_direct_gap_eV": 2.77, "density_g_per_cm3": 2.6, "volume_Å3_per_atom": 26.91, "magnetic_order": "none", "dimensions_of_bonding": 3, "is_polar": false, "nearest_neighbours_Å": {"Cl–Cl": 2.29, "K–Cl": 3.23, "Rb–Cl": 3.24}, "neighbours": {"Rb": "8 Cl (2 at 3.24, 4 at 3.41 and 2 at 3.42 Å) [6 more Cl at 3.82 to 3.83 Å]", "K": "8 Cl (2 at 3.23, 2 at 3.34 and 4 at 3.36 Å) [6 more Cl at 3.82 to 3.83 Å]", "Cl1": "2 Cl at 2.29 Å (180° apart)", "Cl2": "2 Cl at 2.30 Å (180° apart)", "Cl3": "1 Cl at 2.29 Å, 2 Rb at 3.24 and 3.42 Å and 2 K at 3.36 Å", "Cl4": "1 Cl at 2.30 Å, 2 K at 3.23 and 3.34 Å and 2 Rb at 3.41 Å"}, "lowest_mixture_of_other_formulas": [{"formula": "KCl3", "space_group": "Pnma", "share_of_atoms": 0.5, "formation_energy_eV_per_atom": -1.281, "structure_is_from": "our own calculations"}, {"formula": "RbCl3", "space_group": "Pnma", "share_of_atoms": 0.5, "formation_energy_eV_per_atom": -1.3, "structure_is_by_analogy": true}], "energy_above_that_mixture_meV_per_atom": 32}, "notes_on_the_results": {"notes": ["DFT reaches this structure both by itself and after a learned potential has taken the relaxation's first steps. No distortion of lower symmetry was looked for, except any that an order of spins or orbitals brings, so the crystal may be unstable against one.", "The crystal's relaxation began in space group P-1 with 8 atoms in the primitive cell, and ended within 0.03 Å of the higher symmetry of space group P2/m.", "Another structure of this formula, one from OQMD in space group P-1, is level with the crystal, and has nearly the same volume.", "No moments survive from a start with parallel spins.", "The band gap is indirect, from the zone-boundary point k = (0.5, 0.5, 0) to a point near k = (0.2, 0, 0.24). The least direct gap lies at a point near k = (0.35, 0.02, −0.1). Here k is in the reciprocal axes of the conventional cell."], "on_the_method": {"known_error": "On compounds with a large volume per atom in our tests, it missed measured formation enthalpies by 0.06 eV per atom and volumes by 1.7% on average. Its competing phases and elements may have used any of our builds. Put on one zero, their energies agreed within 0.13 meV per atom in nine of ten, but about one magnetic run in fifty ended in another state."}}, "run_times": {"relaxation_and_ground_state": ["The learned potential PET-MAD, first guess at the structure, which DFT may not use (8 atoms): 15 s on 4 vCPUs (AMD EPYC).", "r²SCAN+rVV10 single point, 2 runs (8 atoms, spin-polarised): 12 s (36 k-points) and 13 s (48 k-points) on 4 vCPUs (AMD EPYC).", "r²SCAN+rVV10 relaxation, 5 runs (8 atoms): from 7 s (32 k-points, 2 steps) to 16 s (48 k-points, 11 steps) on 16 vCPUs (Intel Xeon), summing to 54 s.", "r²SCAN+rVV10 single point with band energies, 2 runs (8 atoms, 40 k-points): 6 s (bands at 154 k-points) and 7 s (bands at 74 k-points) on 16 vCPUs (Intel Xeon).", "r²SCAN+rVV10 single point with band energies (8 atoms, 40 k-points, bands at 45 k-points): 16 s on 4 vCPUs (Intel Xeon).", "Together these used 22 vCPU-minutes."]}}